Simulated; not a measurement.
{"formula": "Y3Ag2In3", "space_group": "P-62m", "property": "optical response and colour of a metal", "method": {"name": "r²SCAN", "program": "dft", "known_error": "In our tests on 21 metals, its reflectance near 633 nm missed the measured one by 4 percentage points in the median, but by 19 to 28 in copper, TiN and AuAl₂, and in an earlier test by 38 in VN."}, "notes": ["The spectrum is that of independent particles, without local fields or spin–orbit coupling. The free electrons' damping isn't calculated, but taken as 0.1 eV. The transitions between bands are smeared by 0.1 eV, and their lifetimes, which would smooth peaks and dips, are left out.", "A reflectance is a flat surface's at normal incidence, and the colour is that of its mirror reflection in daylight. They and ε are means over polarisations. The film is free-standing and has that mean ε, and the sunlight is AM1.5G. The sphere is far smaller than the wavelength, and a value for a range is a mean over photon energy. The dip is the lowest clear local minimum from 390 to 750 nm, and its place is only rough.", "r²SCAN puts the filled d bands of Ag too high, so any transitions from them begin too low, in a true metal by some tenths of an eV.", "The lowest plasmon is taken as the first energy at which ε₁ rises through zero with an ε₂ under 2, or under 5 if that zero is sharp. The strongest peak of energy loss can lie far higher. Over 8 eV ε₁ often grazes zero, so the plasmon can be many eV wide, and another zero could have counted. Its energy hasn't been tested against measurement."], "structure": {"cell": {"a": 7.705, "c": 3.827}, "sites": [["Y", "3f", 0.4032, 0, 0], ["Ag", "2d", "1/3", "2/3", 0.5], ["In", "3g", 0.7623, 0, 0.5]], "relaxed_in": "r²SCAN", "starting_structure": "a calculated one from the Alexandria database"}, "values": {"unscreened_plasma_energy_of_free_electrons_eV": 4.1, "least_unscreened_plasma_energy_over_polarisations_eV": 3.2, "polarisation_of_plasmon_and_onset": "along c", "lowest_plasmon_eV": 12.26, "interband_onset_eV": null, "reflectance_percent": {"450 nm": 43, "550 nm": 48, "633 nm": 60, "650 nm": 62}, "permittivity_at_633_nm": {"ε1": -6.4, "ε2": 14}, "dip_in_reflectance": {"wavelength_nm": 450, "reflectance_percent": 43}, "interband_ε2": {"0.5 eV": 42, "0.75 eV": 24, "1 eV": 37, "1.25 eV": 35, "1.5 eV": 27, "2 eV": 13, "3 eV": 13, "5 eV": 5.0}, "plasmonic_quality_−ε1/ε2_at_633_nm": 0.45, "colour_CIELAB": {"L*": 76, "a*": 3, "b*": 4, "C*": 5}, "sunlight_absorbed_by_an_opaque_piece_percent": 40, "daylight_through_a_10_nm_film_percent": 32, "width_of_hyperbolic_range_eV": 0.0, "absorption_of_a_small_sphere_in_water_um2_per_um3": {"400 to 700 nm": 20, "700 to 1350 nm": 4.7}, "mean_interband_ε2_from_800_to_2500_nm": 31}, "ground_state": {"method": "r²SCAN", "program": "dft", "energy_above_hull_meV_per_atom": 45, "magnetic_order": "none"}, "notes_on_the_results": {"notes": ["The free electrons' plasma energy is 4.10 eV (3.2 across c and 5.5 along c). The plasmon is given for light polarised along c, where the crystal conducts best. That polarisation's ε₁ first rises through zero at 2.13 eV, but with an ε₂ of 6.5 that is too damped to count as a plasmon. The lowest zero that is sharp, or has little loss, is the plasmon at 12.26 eV.", "Up to 8 eV, the mean ε₂ of the transitions between bands has a local peak of 37 at 1.1 eV. For light polarised along c, the ε₂ of the transitions between bands is already over 1 at 0.3 eV, the lowest energy that is looked at, so no onset is given. A clear window, in which it stays under 1 just above the plasmon, is looked for only where the plasmon lies under 5 eV.", "At 633 nm, depending on the polarisation, it reflects 61% across c and 58% along c, a contrast of 3 points.", "Between 0.5 and 5 eV, a small sphere of it in water absorbs with its most prominent peak at 2.05 eV, where its cross-section for each volume is 21 μm² per μm³ and ε is −2.4 + 6.0i for the polarisation that absorbs most. By 5 eV that cross-section has risen further, to 110. The sphere's plasmon needs ε₁ near −3.5 and a small ε₂.", "From 2.62 eV to 3.20 eV, ε₁ is negative for one polarisation and positive for another, and that is the widest of several such stretches. But to count as hyperbolic it has to be larger in size than ε₂ in both, and no such range is 0.05 eV wide. Within that stretch it comes nearest at 2.99 eV, where ε is −2.6 + 13i across c and 2.6 + 13i along c."]}, "run_times": {"this_property": ["r²SCAN single point with independent-particle optics (8 atoms, 396 k-points, 127 bands, k·p interpolation between the k-points): 79 s on 4 vCPUs (AMD EPYC)."]}}